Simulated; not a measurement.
{"formula": "RbPSe6", "space_group": "Pca2_1", "property": "relaxed structure and ground state", "method": {"name": "BEEF-vdW", "program": "VASP 6.6.1", "in_general": "The crystal is relaxed with density functional theory in VASP, a plane-wave PAW code, using BEEF-vdW, a nonlocal van der Waals functional that was trained on molecules, solids and surfaces, with spin. DFT starts from a learned potential's guess (PET-MAD or PET-OMat) where that lies near the starting structure, and from the starting structure too where the guess goes far. A few collinear magnetic orders are tried wherever a moment survives, and the relaxation keeps the starting symmetry unless such an order lowers it. All this is at 0 K, for perfectly ordered crystals, without zero-point energy, spin–orbit coupling or a Hubbard U. VASP gives the energies, forces and stresses, and our own optimiser moves the atoms and the cell, with the stress corrected for the finite cutoff."}, "structure": {"cell": {"a": 12.435, "b": 7.088, "c": 11.864}, "sites": [["Rb", "4a", 0.1273, 0.1858, 0], ["P", "4a", 0.1688, 0.7906, 0.3132], ["Se", "4a", 0.0915, 0.6873, 0.1428], ["Se", "4a", 0.0928, 0.2662, 0.6882], ["Se", "4a", 0.1257, 0.0842, 0.3411], ["Se", "4a", 0.1297, 0.9512, 0.6138], ["Se", "4a", 0.1433, 0.5869, 0.4481], ["Se", "4a", 0.1503, 0.7564, 0.779]], "relaxed_in": "BEEF-vdW", "starting_structure": "a measured one from the Crystallography Open Database", "before_relaxation": {"space_group": "Pca2_1", "cell": {"a": 11.776, "b": 6.858, "c": 11.46}, "sites": [["Rb", "4a", 0.1322, 0.19, 0], ["P", "4a", 0.166, 0.7753, 0.3067], ["Se", "4a", 0.0851, 0.679, 0.1334], ["Se", "4a", 0.103, 0.256, 0.6888], ["Se", "4a", 0.126, 0.0779, 0.3351], ["Se", "4a", 0.1291, 0.9362, 0.6114], ["Se", "4a", 0.1344, 0.5654, 0.4426], ["Se", "4a", 0.1461, 0.7378, 0.7781]]}}, "values": {"volume_Å3_per_atom": 32.68, "density_g_per_cm3": 3.75, "formation_energy_eV_per_atom": -0.358, "band_gap_eV": 1.81, "least_direct_gap_eV": 1.83, "magnetic_order": "none"}, "measured": ["Measured at an unlisted temperature: a = 11.776 Å, b = 6.858 Å and c = 11.460 Å (Chung et al., Inorganic Chemistry, 2004; COD 4310931). The relaxed volume is 13.0% larger. In the measured cell, the relaxed fractional coordinates put every atom within 0.19 Å of its measured place."], "notes_on_the_results": {"notes": ["Relaxed RbPSe₆: space group Pca2_1, 32 atoms in the primitive cell, 32.68 Å³ per atom, 3.75 g/cm³", "Neighbours: Rb has 12 Se at 3.60 to 4.17 Å [4 more Se at 4.77 to 4.87 Å]. P has 4 Se at 2.17 to 2.36 Å. Se1 has 1 P at 2.36 Å, 1 Se at 2.38 Å (P–Se–Se 99°) and 2 Rb at 3.94 and 3.96 Å. Se2 has 2 Se at 2.38 and 2.44 Å (103° apart) and 2 Rb at 3.77 and 4.17 Å. Se3 has 1 P at 2.17 Å and 3 Rb (1 at 3.68, 1 at 4.11 and 1 at 4.14 Å). Se4 has 2 Se at 2.41 and 2.44 Å (104° apart) and 2 Rb at 3.60 and 3.70 Å. Se5 has 1 P at 2.18 Å and 2 Rb at 3.78 and 4.07 Å. Se6 has 1 P at 2.30 Å, 1 Se at 2.41 Å (P–Se–Se 101°) and 1 Rb at 4.03 Å. The shortest Rb–P distance is 4.30 Å.", "Formation energy: −0.358 eV per atom, from bcc Rb (space group Im-3m), black P (space group Cmce; measured enthalpies usually start from red P or else from white P, which lies higher) and trigonal Se (space group P3_121).", "Magnetism: no moments survive from a start with parallel spins.", "Band gap (BEEF-vdW): 1.81 eV, indirect, from Γ to the zone-boundary point k = (0.5, 0, 0). At their nearest, the two edges' k-points lie 0.25 Å⁻¹ apart. The least direct gap is 1.83 eV, at a point near k = (0.39, 0.06, 0.06). Here k is in the reciprocal axes of the conventional cell."]}, "run_times": {"this_calculation": ["The learned potential PET-MAD, first guess at the structure, which DFT may not use (32 atoms): 13 s on 4 vCPUs (AMD EPYC).", "VASP, BEEF-vdW single point (32 atoms, 8 k-points, spin-polarised, light settings): 2.8 min on 32 vCPUs (AMD EPYC).", "The learned potential PET-OMat, finite-difference Hessian to precondition DFT's relaxation, 2 runs (32 atoms): 12 s each on 4 vCPUs (AMD EPYC).", "VASP, BEEF-vdW relaxation, 2 runs (32 atoms): 10 min (8 k-points, 7 steps) and 14 min (24 k-points, 3 steps) on 32 vCPUs.", "VASP, BEEF-vdW single point with band energies (32 atoms, 8 k-points, bands at 94 k-points): 12 min on 32 vCPUs (AMD EPYC).", "Together these used 21 vCPU-hours."]}}